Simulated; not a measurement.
{"material": "amorphous Si₅₃Mg₃₁Sr₁₆ oxide", "family": "silicate glasses and oxynitrides", "design": {"base": "Si", "second": "Sr", "second_percent": 16, "third": "Mg", "third_percent": 31, "fourth": null, "fourth_percent": 0, "nitrogen": 0}, "nominal_atomic_percent": {"Mg": 12.25, "O": 60.47, "Si": 20.95, "Sr": 6.32}, "method": "One cell of this glass, which learned potentials quenched from the melt and DFT then relaxed. One cell's values scatter about the glass's. Springs kept the hot anions from pairing. So fast a quench leaves more disorder than a real glass has, and the composition may really crystallise or unmix. VASP then calculated the cells in r²SCAN+rVV10 at one k-point, without spin. A learned potential proposes how the ions follow a strain or a field, and directions in which it slides are pinned. That can leave one cell's modulus a fifth too high. The moduli are Voigt's averages, an upper bound. Neighbours are counted within 1.32 times the cation's usual distance to its three nearest anions, and their means are over the cations. The mean bond length averages each kind of bond's median. The formation energy is from the elements' crystals and molecules, with no correction. The electrons' responses are plain r²SCAN's. The spectrum is of independent electrons on a finer mesh, with the empty bands raised by HSE06's shift. Tauc's line is fitted where α is 30,000 to 200,000 per cm, and no gap is given where it ends well below the cells' lowest transitions. The index is at 633 nm, from ε∞ in a finite field, with that spectrum's dispersion.", "check_against_measurements": {"summary": "Against measurements on dense films and bulk glasses of oxides and oxynitrides, this method's mean error, and its root-mean-square error in a change, were: density 1% low and 5% (45 cases); Young's modulus 18% low and 21% (29 cases); index 1% high and 3% (34 cases); dielectric constant κ 3% low and 37% (76 cases); Tauc gap 13% low and 23% (31 cases, and 1 with no value). Over amorphous materials of all sorts, they were 1% high and 2% for 50 bond lengths, and 1% high and 13% for 53 coordination numbers. No formation energy or thermal conductivity was compared.", "properties": {"density": {"bar": "met", "least_change_taken_as_resolved": "12%"}, "Young's modulus": {"bar": "missed, with an error in a change of 21% (23% among films), against a bar of 11% and 64% for predicting no change", "least_change_taken_as_resolved": "26%"}, "refractive index": {"bar": "missed, with an error in a change of 4.1% among films, against a bar of 3.5% and 19% for predicting no change", "least_change_taken_as_resolved": "7%"}, "dielectric constant κ": {"bar": "missed, with an error in a change of 37% (45% among films), against a bar of 15% and 90% for predicting no change", "least_change_taken_as_resolved": "45%"}, "Tauc gap": {"bar": "missed, with an error in a change of 23%, against a bar of 9% and 39% for predicting no change", "least_change_taken_as_resolved": "26%"}, "mean bond length": {"bar": "missed, with an error in a change of 2.7% among films, against a bar of 2% and 22% for predicting no change", "least_change_taken_as_resolved": "4%"}, "mean coordination number": {"bar": "missed, with an error in a change of 13% (15% among films), against a bar of 10% and 69% for predicting no change", "least_change_taken_as_resolved": "17%"}}}, "atoms_in_the_cell": {"Mg": 13, "O": 61, "Si": 21, "Sr": 6}, "density_g_per_cm3": 3.027, "youngs_modulus_gpa": 83.131, "mean_coordination": 4.725, "mean_bond_length_angstrom": 1.972, "formation_energy_ev_per_atom": -3.043, "static_dielectric_constant": 7.597, "refractive_index": 1.599, "tauc_gap_ev": 5.873, "bulk_modulus_gpa": 57.696, "shear_modulus_gpa": 32.992, "electronic_dielectric_constant": 2.519, "hse06_gap_between_levels_at_gamma_ev": 5.297, "failures": [], "structure_from_the_learned_potential": {"cubic_cell_side_angstrom": 11.007, "positions_angstrom": {"Mg": [[6.45, 7.106, 4.82], [9.559, 4.426, 9.577], [8.144, 9.945, 1.194], [9.962, 3.133, 6.708], [1.528, 9.848, 8.088], [4.773, 0.718, 8.043], [7.065, 10.064, 9.603], [1.293, 4.435, 4.776], [1.302, 2.89, 1.614], [10.925, 7.275, 9.413], [9.226, 6.027, 4.524], [6.448, 0.867, 0.775], [11.006, 8.003, 6.513]], "O": [[7.314, 2.749, 4.157], [4.867, 0.631, 6.061], [6.377, 9.853, 0.449], [7.521, 8.491, 3.889], [8.886, 2.954, 8.347], [0.91, 5.12, 1.592], [5.394, 9.908, 8.492], [10.151, 6.498, 0.048], [0.141, 5.261, 8.862], [9.25, 10.632, 8.025], [6.278, 4.487, 5.934], [10.837, 1.645, 1.516], [3.234, 6.487, 1.024], [6.983, 3.724, 9.878], [9.562, 5.816, 2.567], [8.051, 6.804, 6.08], [0.287, 6.158, 4.76], [2.548, 0.405, 8.423], [5.59, 8.457, 6.108], [6.995, 8.001, 8.28], [4.088, 2.262, 9.109], [9.707, 7.575, 7.905], [9.349, 9.89, 2.693], [0.249, 9.929, 6.613], [8.417, 0.964, 1.064], [0.416, 7.571, 2.244], [2.667, 5.646, 3.561], [9.411, 3.312, 0.126], [10.083, 1.362, 6.092], [1.666, 7.813, 7.669], [3.0, 3.853, 1.655], [2.593, 1.403, 5.091], [4.606, 1.265, 0.739], [5.388, 4.904, 8.255], [8.983, 4.216, 5.395], [8.007, 5.714, 8.639], [4.245, 7.573, 8.228], [2.466, 1.159, 2.377], [10.263, 0.809, 10.155], [7.274, 5.462, 3.856], [0.962, 2.846, 3.679], [0.26, 9.404, 9.539], [6.475, 0.639, 2.913], [6.107, 6.016, 10.625], [2.962, 10.084, 0.837], [0.579, 0.136, 3.809], [2.009, 8.093, 4.245], [0.779, 4.025, 6.625], [6.251, 3.051, 1.8], [3.286, 6.528, 5.92], [8.833, 9.581, 10.389], [7.083, 1.083, 9.627], [10.226, 8.246, 4.539], [2.195, 1.519, 10.889], [6.361, 2.493, 7.619], [2.631, 5.383, 8.139], [1.558, 3.016, 8.908], [8.884, 10.255, 5.357], [4.661, 7.507, 3.807], [4.746, 2.377, 3.997], [4.094, 3.168, 6.428]], "Si": [[1.297, 4.416, 8.11], [8.918, 9.222, 4.087], [7.447, 2.445, 8.875], [5.522, 8.519, 7.676], [6.12, 2.185, 3.141], [3.183, 0.656, 0.954], [2.56, 5.364, 1.878], [0.543, 7.492, 3.867], [2.563, 1.774, 9.279], [10.69, 6.222, 1.521], [5.453, 3.745, 7.101], [1.605, 1.336, 3.807], [6.578, 5.239, 9.335], [4.104, 1.864, 5.397], [2.967, 6.834, 7.492], [9.675, 1.74, 0.401], [7.455, 4.207, 4.86], [3.274, 6.99, 4.35], [9.93, 10.349, 9.509], [8.212, 7.065, 7.641], [9.933, 10.853, 6.522]], "Sr": [[4.613, 3.623, 0.023], [5.384, 9.965, 4.239], [9.437, 1.357, 3.604], [0.588, 10.185, 1.539], [7.664, 4.929, 1.416], [4.565, 8.265, 0.163]]}}, "structure_relaxed_by_dft": {"cubic_cell_side_angstrom": 10.972, "positions_angstrom": {"Mg": [[6.417, 7.083, 4.794], [9.537, 4.424, 9.547], [8.109, 9.906, 1.188], [9.94, 3.116, 6.681], [1.535, 9.803, 8.038], [4.755, 0.726, 8.011], [7.047, 10.03, 9.565], [1.284, 4.421, 4.766], [1.288, 2.885, 1.613], [10.893, 7.261, 9.391], [9.199, 6.018, 4.527], [6.436, 0.88, 0.749], [0.011, 7.936, 6.491]], "O": [[7.282, 2.742, 4.151], [4.862, 0.638, 6.032], [6.35, 9.831, 0.439], [7.47, 8.467, 3.845], [8.875, 2.942, 8.327], [0.91, 5.088, 1.569], [5.371, 9.89, 8.464], [10.102, 6.477, 0.052], [0.148, 5.263, 8.835], [9.221, 10.588, 7.99], [6.241, 4.491, 5.912], [10.81, 1.623, 1.513], [3.224, 6.453, 1.003], [6.962, 3.717, 9.852], [9.554, 5.785, 2.587], [8.019, 6.793, 6.055], [0.302, 6.158, 4.79], [2.541, 0.403, 8.385], [5.559, 8.433, 6.08], [6.978, 7.989, 8.261], [4.073, 2.266, 9.081], [9.682, 7.562, 7.888], [9.323, 9.861, 2.674], [0.248, 9.867, 6.572], [8.393, 0.961, 1.054], [0.433, 7.54, 2.232], [2.638, 5.631, 3.548], [9.394, 3.316, 0.134], [10.058, 1.35, 6.058], [1.671, 7.77, 7.65], [2.997, 3.821, 1.666], [2.569, 1.394, 5.092], [4.595, 1.274, 0.745], [5.362, 4.904, 8.24], [8.957, 4.205, 5.384], [7.985, 5.695, 8.608], [4.246, 7.542, 8.215], [2.461, 1.143, 2.388], [10.236, 0.811, 10.11], [7.252, 5.454, 3.837], [0.942, 2.835, 3.672], [0.282, 9.372, 9.51], [6.454, 0.637, 2.896], [6.095, 6.014, 10.612], [2.965, 10.038, 0.854], [0.566, 0.112, 3.801], [2.006, 8.084, 4.246], [0.785, 4.009, 6.605], [6.239, 3.052, 1.784], [3.291, 6.493, 5.903], [8.814, 9.541, 10.359], [7.063, 1.079, 9.598], [10.166, 8.206, 4.509], [2.183, 1.502, 10.861], [6.341, 2.496, 7.591], [2.647, 5.345, 8.129], [1.535, 3.005, 8.9], [8.833, 10.217, 5.334], [4.643, 7.481, 3.774], [4.709, 2.382, 3.968], [4.062, 3.17, 6.409]], "Si": [[1.297, 4.402, 8.09], [8.871, 9.191, 4.06], [7.43, 2.442, 8.845], [5.504, 8.5, 7.651], [6.092, 2.184, 3.126], [3.176, 0.652, 0.965], [2.554, 5.334, 1.871], [0.541, 7.476, 3.859], [2.548, 1.766, 9.252], [10.66, 6.194, 1.517], [5.422, 3.747, 7.083], [1.585, 1.321, 3.807], [6.557, 5.236, 9.315], [4.079, 1.869, 5.377], [2.974, 6.796, 7.477], [9.651, 1.736, 0.395], [7.427, 4.203, 4.849], [3.261, 6.969, 4.339], [9.907, 10.309, 9.473], [8.19, 7.049, 7.619], [9.903, 10.802, 6.485]], "Sr": [[4.595, 3.629, 0.021], [5.349, 9.935, 4.204], [9.395, 1.349, 3.588], [0.58, 10.148, 1.516], [7.653, 4.925, 1.411], [4.559, 8.243, 0.173]]}}, "run_times": ["melt and quench on the learned potential PET-MAD-S 1.6, 6 runs (99 to 101 atoms): 6,225 to 6,498 s each on 4 vCPUs (AMD EPYC).", "r²SCAN+rVV10 relaxation in VASP, 6 runs (99 to 101 atoms): 276 to 686 s each on 16 vCPUs (Intel Xeon).", "r²SCAN response to a field in VASP, 4 runs (99 to 101 atoms): 688 to 1,376 s each on 16 vCPUs (AMD EPYC, Intel Xeon).", "r²SCAN+rVV10 force constants in VASP, 4 runs (99 to 101 atoms): 423 to 698 s each on 16 vCPUs (AMD EPYC, Intel Xeon).", "r²SCAN+rVV10 elastic constants in VASP, 6 runs (99 to 101 atoms): 650 to 859 s each on 16 vCPUs (AMD EPYC, Intel Xeon).", "HSE06 levels in VASP, 4 runs (99 to 101 atoms): 93 to 112 s each on 16 vCPUs (Intel Xeon).", "r²SCAN optical spectrum in VASP, 4 runs (99 to 101 atoms): 392 to 1,141 s each on 16 vCPUs (AMD EPYC, Intel Xeon)."]}